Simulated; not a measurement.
{"formula": "LaPS", "space_group": "Pnma", "property": "electronic permittivity and Born charges", "method": {"name": "HSE06 perturbation theory, with the ions held, on the structure from r²SCAN", "program": "dft", "known_error": "In our tests of HSE06 on 19 crystals without moments, the electronic permittivity was typically 2% from the measured one, and at worst 35% too low."}, "notes": ["Those differ slightly, which adds to the error of any difference between the runs, and can by itself fail a check.", "The indices and the reflectance, at normal incidence, hold well below the gap and above the vibrations, and the polarisability is by Clausius and Mossotti's relation. A single permittivity is a mean over directions, and the single index and the reflectance follow from the mean electronic permittivity. The principal indices are listed lowest first, and the birefringence is their spread.", "Tensors have x along a and y in the plane of a and b, and a Born tensor is that of the atom at its site's listed position, with a row for each direction of the field. An element's sites are numbered in the structure's order.", "The structure's stability wasn't tested in HSE06."], "caution": "Some of these results are doubtful; see the notes after them.", "values": {"electronic_permittivity": 8.67, "refractive_index": 2.94, "principal_refractive_indices": [2.847, 2.923, 3.059], "birefringence": 0.212, "reflectance_below_the_gap": 0.243, "electronic_polarisability_Å3_per_formula_unit": 12.0, "electronic_permittivity_tensor": [[8.11, 0, 0], [0, 9.36, 0], [0, 0, 8.54]], "born_charges_e": [{"site": "La1", "mean": 3.93, "tensor": [[4.36, 0, 0.19], [0, 3.83, 0], [0.18, 0, 3.6]]}, {"site": "La2", "mean": 3.86, "tensor": [[3.27, 0, 0.24], [0, 3.94, 0], [0.27, 0, 4.38]]}, {"site": "P", "mean": -1.15, "tensor": [[-1.02, -0.06, 0.16], [-0.07, -0.91, -0.01], [0.19, -0.11, -1.51]]}, {"site": "S1", "mean": -2.7, "tensor": [[-2.64, 0, 0.03], [0, -2.99, 0], [0, 0, -2.47]]}, {"site": "S2", "mean": -2.8, "tensor": [[-2.95, 0, 0.03], [0, -2.96, 0], [0.06, 0, -2.49]]}]}, "structure": {"cell": {"a": 5.737, "b": 5.636, "c": 17.342}, "sites": [["La", "4c", 0.0163, 0.25, 0.1374], ["La", "4c", 0.483, 0.25, 0.8504], ["P", "8d", 0.1879, 0.0497, 0.503], ["S", "4c", 0.0144, 0.25, 0.311], ["S", "4c", 0.4876, 0.25, 0.6801]], "relaxed_in": "r²SCAN", "starting_structure": "a calculated one from the Materials Project"}, "ground_state": {"method": "r²SCAN", "program": "dft", "energy_above_hull_meV_per_atom": 0, "magnetic_order": "none"}, "notes_on_the_results": {"notes": ["The field's k-mesh was a little too coarse. So HSE06's response is corrected by two thirds of the change that r²SCAN shows from that mesh to a converged one, since HSE06's electronic permittivity changed by about that share in our tests. Uncorrected, the mean electronic permittivity is 8.55.", "Where the gap without exact exchange is narrow or closed, as it is here, HSE06's electronic permittivity can be far off.", "The remaining notes are on the crystal's structure and ground state.", "Learned potentials relaxed some other structures of this formula and put them higher, and DFT didn't calculate them, so one may still be lower.", "In r²SCAN, a gap as narrow as this crystal's is often half the real one, or less."]}, "run_times": {"this_property": ["HSE06 single point (24 atoms, 18 k-points): 33 s on 16 vCPUs (AMD EPYC).", "HSE06 DFPT permittivity and Born charges with their ground state (24 atoms, 18 k-points): 29 min on 32 vCPUs (AMD EPYC).", "r²SCAN DFPT permittivity and Born charges with their ground state (24 atoms, 18 k-points): 2.5 min on 16 vCPUs (AMD EPYC).", "r²SCAN DFPT permittivity and Born charges with their ground state (24 atoms, 50 k-points, further k-points of its own for the field's response): 2.2 min on 16 vCPUs (AMD EPYC).", "Together these used 17 vCPU-hours."]}}